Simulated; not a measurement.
{"material": "amorphous SiO₂/largely crystalline HfO₂ with an oxide layer of 75% Ca and 25% Sn", "family": "dipole layers between amorphous silica and largely crystalline hafnia", "design": {"dopant": "Sn", "codopant": "Ca", "share": 75}, "added_cations_1e14_per_cm2": {"Ca": 5.44, "Sn": 1.81}, "method": "Learned potentials made this structure. NEP89 quenched the two films, and PET-MAD relaxed them, and then, with every mass set to 25 u, melted the middle of the stack at 5000 K, held it at 3200 K for 4.5 ps, cooled it to 1400 K in 9 ps and then to 100 K, and relaxed it. r²SCAN at 500 eV (PAW, Γ point, dipole correction) then relaxed it for up to 12 steps, towards 0.12 eV/Å. Atoms tagged 0 stayed where the potentials put them, and those tagged 2 moved as one body. The undoped stacks' and crystalline oxides' values were calculated beforehand in the DFT code, with the same PAW files. A threshold shift is the vacuum step of a blank, which is the same stack with a layer of HfO₂, less this stack's.", "check_against_measurements": "This method missed its check: for six elements, differences between mean shifts were 0.32 V off, where 0.25 was allowed and predicting no change gives 0.44. That supports a large change's direction, and not its size. The other quantities are unchecked. No measured shift was compared for Ca. No measured shift was compared for Sn.", "limits": "There is no silicon channel, gate metal or fixed charge, and the layer was put at the interface by hand. The potentials have no explicit long-range electrostatics. PET-MAD's energies favour large dipoles more than r²SCAN's do, so it probably exaggerates differences between layers. The slab's free faces can set its gap. The melt's height is fixed by an assumed volume for each oxide, which the added thickness mostly repeats.", "note": "This is one small glass. Its step scatters from glass to glass by 0.6 to 1.2 V, depending on the layer, so only the mean of many is a prediction. A state's shares are as the DFT code divides it among the atoms, and another division would give other shares.", "zero_of_the_shifts": "The blank only adds HfO₂ to HfO₂, which should shift nothing, yet its vacuum step lies 0.26 ± 0.05 V from that of the stack with no layer, for an unknown cause. So the zero of these shifts is unsure by about that much, and those from the blank were mostly more negative than the measured ones.", "threshold_shift_of_all_cells_V": {"mean": -0.666, "standard_error": 0.08, "cells": 123, "mean_from_the_stack_with_no_layer": -0.394}, "r2SCAN": {"vacuum_step_hafnia_less_silica_eV": -0.685, "slab_gap_eV": 3.467, "highest_filled_state_shares": {"O": 0.94, "Si": 0.03, "Hf": 0.01, "Ca": 0.01, "Sn": 0.0}, "lowest_empty_state_shares": {"O": 0.58, "Si": 0.02, "Hf": 0.16, "Ca": 0.05, "Sn": 0.2}, "threshold_shift_V": -0.063, "largest_force_left_eV_per_angstrom": 0.056, "dopants": {"Ca": {"effective_coordination_number": 4.6, "oxygen_bond_angstrom": 2.339, "share_of_its_oxygens_on_Si": 0.54, "share_of_its_oxygens_on_Hf": 0.69}, "Sn": {"effective_coordination_number": 5.13, "oxygen_bond_angstrom": 2.034, "share_of_its_oxygens_on_Si": 0.1, "share_of_its_oxygens_on_Hf": 1.0}}, "Si_O_Si_bridges": 40, "oxygens_on_one_Si": 16, "O_O_bonds": 0}, "structure_from_the_learned_potentials": {"cell_angstrom": [10.5, 10.5, 29.0], "elements": "O Si Si O Si Si O O O O O O O O Si Si O Si O O Si O Si O O O O O O O O O Si Si Si Si O Si O O O O O O O O O Si Si Si O O Si O Si Si Si O O Si O Si O O O O O O O O Si O O O O Hf O Hf Hf O O Hf O O Hf O O O O O O O O O Hf O O O O Hf Hf O Hf Hf Hf O O Hf O Hf O O Hf Hf Hf O Hf O Hf Hf O Hf O O O O O O O O O O O O Hf O O Hf O O Hf Hf O O O Ca O O O Ca O Sn Ca O Ca O Ca O Sn O Ca O", "tags": "001111010100100111101010100001111000001110011111100001000101111000001001212112212111211222221112121212211222212222211212111111122121111222211212111111111111111111", "positions_angstrom": [[3.792, 8.636, 7.833], [7.759, 6.128, 6.1], [8.567, 1.036, 8.841], [4.921, 9.845, 12.254], [10.273, 8.923, 8.954], [1.901, 9.836, 11.147], [2.529, 9.743, 5.904], [4.424, 5.001, 10.051], [0.84, 8.974, 7.707], [9.642, 7.443, 9.096], [9.82, 1.981, 8.236], [0.315, 0.647, 6.216], [0.556, 9.443, 10.283], [5.934, 2.507, 5.81], [5.158, 8.145, 8.574], [8.278, 9.37, 13.538], [7.332, 2.005, 12.672], [3.019, 1.538, 9.193], [0.634, 9.185, 15.292], [5.305, 6.587, 8.192], [0.632, 4.297, 13.294], [7.894, 6.068, 7.711], [4.04, 6.986, 14.156], [7.062, 10.428, 5.764], [6.516, 3.246, 9.707], [6.581, 5.103, 5.652], [7.075, 1.338, 7.962], [5.059, 8.904, 5.527], [7.426, 7.683, 5.691], [5.179, 8.223, 10.176], [2.81, 8.49, 11.273], [4.734, 2.474, 10.999], [5.463, 3.972, 10.773], [0.003, 4.905, 6.239], [1.467, 10.311, 6.989], [2.9, 5.617, 6.033], [6.392, 8.9, 7.832], [5.436, 4.038, 6.117], [4.588, 7.791, 15.471], [4.714, 7.267, 12.697], [6.476, 0.618, 10.396], [0.161, 3.307, 6.086], [8.515, 2.015, 5.913], [6.236, 4.592, 12.026], [1.533, 10.453, 12.595], [8.746, 1.548, 10.386], [2.37, 2.941, 9.512], [7.635, 0.969, 11.48], [5.665, 1.829, 9.68], [7.073, 1.446, 6.344], [10.377, 5.223, 7.838], [4.625, 1.343, 8.541], [3.629, 8.592, 6.197], [9.03, 5.083, 10.056], [6.535, 8.962, 6.193], [9.963, 1.967, 6.616], [4.356, 5.309, 8.457], [2.278, 4.186, 13.282], [9.2, 5.596, 5.518], [3.473, 4.036, 14.386], [2.848, 0.489, 10.463], [4.436, 8.501, 11.624], [9.036, 10.001, 8.658], [1.372, 5.433, 5.565], [4.016, 4.548, 5.446], [2.956, 5.472, 7.659], [5.168, 4.098, 7.733], [2.117, 0.875, 8.063], [0.137, 5.795, 12.939], [3.246, 7.139, 5.626], [9.157, 5.873, 8.691], [8.247, 10.125, 12.088], [4.259, 7.311, 23.554], [3.741, 6.001, 18.987], [0.762, 10.125, 23.509], [7.488, 2.745, 17.741], [9.022, 1.239, 17.663], [0.761, 3.506, 22.019], [4.262, 8.757, 22.032], [7.174, 9.402, 17.202], [6.013, 4.92, 21.537], [3.974, 7.87, 18.303], [7.724, 9.086, 19.821], [1.453, 5.17, 17.672], [4.26, 3.505, 22.021], [7.506, 3.192, 15.66], [9.994, 6.714, 18.963], [6.013, 10.17, 21.547], [0.76, 4.871, 23.494], [7.759, 10.125, 23.508], [7.763, 4.872, 23.494], [2.511, 4.919, 21.538], [4.359, 3.753, 19.955], [8.072, 6.403, 16.695], [2.535, 4.308, 19.308], [7.758, 2.067, 23.55], [4.414, 0.228, 14.992], [7.758, 7.312, 23.552], [4.676, 3.043, 13.904], [6.01, 6.167, 23.124], [6.037, 9.913, 19.04], [4.259, 2.065, 23.552], [0.761, 8.759, 22.034], [1.108, 3.186, 16.73], [5.687, 9.431, 15.654], [2.512, 2.391, 21.737], [9.511, 7.644, 21.742], [7.761, 8.758, 22.033], [9.51, 10.171, 21.552], [5.73, 5.324, 19.382], [6.01, 7.644, 21.741], [2.51, 10.172, 21.55], [9.51, 6.166, 23.124], [9.509, 0.924, 23.133], [2.51, 6.167, 23.124], [0.005, 6.436, 15.604], [8.028, 7.604, 18.238], [0.761, 2.067, 23.549], [9.434, 4.829, 19.416], [6.01, 0.92, 23.131], [4.337, 8.924, 19.908], [9.68, 10.344, 16.404], [0.708, 1.246, 16.02], [4.277, 5.428, 14.567], [9.777, 8.709, 17.534], [2.47, 7.302, 14.038], [9.252, 8.11, 13.211], [9.51, 2.392, 21.738], [4.265, 10.123, 23.506], [8.875, 0.015, 14.565], [4.262, 4.871, 23.494], [7.705, 5.962, 19.572], [0.64, 3.845, 19.972], [5.925, 7.297, 18.401], [0.552, 7.616, 14.08], [9.512, 4.919, 21.536], [6.009, 2.392, 21.738], [7.759, 3.506, 22.02], [2.511, 7.645, 21.742], [9.454, 3.97, 17.43], [6.649, 3.503, 13.77], [2.511, 0.922, 23.132], [8.1, 3.263, 19.727], [0.761, 7.311, 23.553], [6.911, 8.895, 14.163], [3.88, 1.052, 12.848], [4.618, 9.673, 17.488], [0.106, 3.158, 12.288], [0.038, 3.848, 14.814], [0.08, 1.279, 13.607], [2.747, 3.426, 15.667], [0.635, 7.082, 17.394], [8.46, 6.095, 12.032], [2.212, 2.666, 18.218], [2.577, 10.232, 16.186], [6.545, 1.26, 18.756], [8.82, 0.932, 19.837], [7.942, 5.067, 13.918], [8.884, 4.947, 15.664], [2.172, 8.271, 17.529], [0.262, 3.409, 10.019], [6.166, 4.194, 17.894]]}, "structure_after_r2SCAN": {"cell_angstrom": [10.5, 10.5, 29.0], "elements": "O Si Si O Si Si O O O O O O O O Si Si O Si O O Si O Si O O O O O O O O O Si Si Si Si O Si O O O O O O O O O Si Si Si O O Si O Si Si Si O O Si O Si O O O O O O O O Si O O O O Hf O Hf Hf O O Hf O O Hf O O O O O O O O O Hf O O O O Hf Hf O Hf Hf Hf O O Hf O Hf O O Hf Hf Hf O Hf O Hf Hf O Hf O O O O O O O O O O O O Hf O O Hf O O Hf Hf O O O Ca O O O Ca O Sn Ca O Ca O Ca O Sn O Ca O", "tags": "001111010100100111101010100001111000001110011111100001000101111000001001212112212111211222221112121212211222212222211212111111122121111222211212111111111111111111", "positions_angstrom": [[3.792, 8.636, 7.833], [7.759, 6.128, 6.1], [8.568, 1.012, 8.817], [4.917, 9.784, 12.27], [10.27, 8.915, 8.946], [1.899, 9.83, 11.122], [2.529, 9.743, 5.904], [4.431, 5.001, 10.05], [0.84, 8.974, 7.707], [9.647, 7.433, 9.099], [9.82, 1.981, 8.236], [0.315, 0.647, 6.216], [0.542, 9.448, 10.275], [5.934, 2.507, 5.81], [5.158, 8.145, 8.574], [8.262, 9.206, 13.446], [7.365, 1.877, 12.65], [3.03, 1.541, 9.182], [0.651, 8.966, 15.234], [5.305, 6.587, 8.192], [0.658, 4.143, 13.187], [7.894, 6.068, 7.711], [4.017, 6.845, 14.06], [7.062, 10.428, 5.764], [6.502, 3.225, 9.704], [6.581, 5.103, 5.652], [7.075, 1.338, 7.962], [5.059, 8.904, 5.527], [7.426, 7.683, 5.691], [5.188, 8.224, 10.168], [2.805, 8.48, 11.226], [4.715, 2.452, 10.996], [5.443, 3.946, 10.768], [0.003, 4.905, 6.239], [1.467, 10.311, 6.989], [2.9, 5.617, 6.033], [6.392, 8.9, 7.832], [5.436, 4.038, 6.117], [4.543, 7.645, 15.38], [4.692, 7.186, 12.62], [6.429, 0.567, 10.376], [0.161, 3.307, 6.086], [8.515, 2.015, 5.913], [6.229, 4.53, 12.026], [1.553, 10.437, 12.575], [8.72, 1.46, 10.373], [2.409, 2.961, 9.469], [7.612, 0.849, 11.443], [5.653, 1.812, 9.691], [7.073, 1.446, 6.344], [10.377, 5.223, 7.838], [4.625, 1.343, 8.541], [3.629, 8.592, 6.197], [9.021, 5.048, 10.03], [6.535, 8.962, 6.193], [9.963, 1.967, 6.616], [4.356, 5.309, 8.457], [2.305, 4.04, 13.186], [9.2, 5.596, 5.518], [3.476, 3.903, 14.316], [2.849, 0.484, 10.443], [4.422, 8.46, 11.604], [9.039, 9.982, 8.612], [1.372, 5.433, 5.565], [4.016, 4.548, 5.446], [2.956, 5.472, 7.659], [5.168, 4.098, 7.733], [2.117, 0.875, 8.063], [0.145, 5.635, 12.843], [3.246, 7.139, 5.626], [9.157, 5.873, 8.691], [8.186, 9.969, 12.004], [4.215, 6.987, 23.428], [3.721, 5.72, 18.905], [0.717, 9.802, 23.383], [7.461, 2.468, 17.643], [9.014, 0.984, 17.549], [0.717, 3.182, 21.893], [4.217, 8.433, 21.906], [7.143, 9.136, 17.118], [5.969, 4.597, 21.412], [3.971, 7.565, 18.164], [7.68, 8.794, 19.716], [1.421, 4.94, 17.599], [4.216, 3.181, 21.896], [7.521, 2.978, 15.559], [9.96, 6.45, 18.87], [5.969, 9.846, 21.422], [0.716, 4.547, 23.368], [7.714, 9.801, 23.383], [7.719, 4.548, 23.368], [2.467, 4.595, 21.412], [4.327, 3.446, 19.829], [8.078, 6.155, 16.588], [2.517, 4.032, 19.212], [7.714, 1.743, 23.424], [4.43, 0.102, 14.993], [7.714, 6.988, 23.427], [4.687, 2.904, 13.871], [5.966, 5.843, 22.998], [5.983, 9.646, 18.975], [4.215, 1.741, 23.426], [0.717, 8.435, 21.909], [1.091, 2.978, 16.637], [5.682, 9.253, 15.588], [2.467, 2.067, 21.611], [9.467, 7.32, 21.617], [7.716, 8.434, 21.907], [9.465, 9.847, 21.427], [5.704, 5.03, 19.268], [5.966, 7.32, 21.615], [2.466, 9.848, 21.424], [9.466, 5.842, 22.998], [9.465, 0.6, 23.007], [2.466, 5.843, 22.998], [0.016, 6.212, 15.515], [8.002, 7.337, 18.141], [0.716, 1.743, 23.423], [9.414, 4.552, 19.313], [5.966, 0.596, 23.005], [4.305, 8.589, 19.792], [9.696, 10.108, 16.302], [0.698, 1.046, 15.918], [4.29, 5.292, 14.469], [9.759, 8.471, 17.448], [2.448, 7.119, 13.923], [9.266, 7.97, 13.116], [9.466, 2.068, 21.613], [4.22, 9.799, 23.38], [8.88, -0.167, 14.473], [4.218, 4.547, 23.369], [7.678, 5.674, 19.456], [0.609, 3.54, 19.848], [5.908, 6.986, 18.251], [0.537, 7.419, 14.015], [9.467, 4.595, 21.411], [5.965, 2.068, 21.612], [7.715, 3.182, 21.894], [2.467, 7.321, 21.616], [9.471, 3.708, 17.317], [6.651, 3.369, 13.722], [2.466, 0.598, 23.006], [8.081, 2.977, 19.591], [0.716, 6.988, 23.427], [6.909, 8.705, 14.087], [3.842, 0.969, 12.871], [4.591, 9.419, 17.418], [0.143, 3.022, 12.162], [0.057, 3.635, 14.687], [0.025, 1.213, 13.552], [2.732, 3.301, 15.584], [0.606, 6.845, 17.32], [8.435, 5.981, 12.006], [2.211, 2.405, 18.083], [2.594, 10.057, 16.177], [6.537, 0.978, 18.649], [8.799, 0.607, 19.708], [7.984, 4.89, 13.855], [8.909, 4.71, 15.587], [2.15, 8.007, 17.448], [0.304, 3.423, 9.953], [6.138, 3.911, 17.773]]}, "run_times": ["melt and quench of 2 cells with the learned potential PET-MAD, 64 runs (162 atoms): 1,901 to 6,134 s each on 4 vCPUs (AMD EPYC, Intel Xeon).", "r²SCAN relaxation, 128 runs (162 atoms): 123 to 1,045 s each on 16 vCPUs (AMD EPYC, Intel Xeon).", "HSE06 single point, 4 runs (162 atoms): 644 to 1,051 s each on 16 vCPUs (Intel Xeon)."]}